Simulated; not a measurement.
{"formula": "Tl3HoSc2Te6", "space_group": "C2/m", "property": "relaxed structure and formation energy", "method": {"name": "r²SCAN+rVV10", "program": "our DFT code"}, "notes": ["A learned potential took the relaxation's first steps, and DFT finished it. No distortion of lower symmetry was looked for, except any that an order of spins or orbitals brings, so the crystal may be unstable against one.", "The values with spin–orbit coupling rest on a further run, with no atom moved. All the others leave it out. In our tests on six compounds, our DFT code and VASP differed by 0.01 eV per atom on average in the coupling's effect on the formation energy.", "The hull is built from a list of measured and predicted phases of these elements, in the same method. Most of those were relaxed by a learned potential and then loosely by DFT, which in a few left the potential's cell as it was.", "A label such as Tl1 counts that element's sites, in the structure's order.", "Our list of phases has no other structure of this formula, so none was compared.", "Ho is calculated as trivalent, with its 4f electrons held in the core, so their moment and levels are left out. Its PAW file is pslibrary's, regenerated with an added f projector that was set by agreement with VASP.", "Holding 4f in the core leaves false steps in formation energy from one lanthanide to the next. The energy above the hull mostly cancels these steps. A frozen 4f shell overstates the lanthanides' contraction. In our r²SCAN tests against measured cells, insulators' volumes were typically 2% too large with Pr or Nd and 1 to 2% too small with Dy to Tm, against 0.5% too large with Y, La or Lu.", "Without spin–orbit coupling, a narrow gap in r²SCAN+rVV10 of a compound of Sb, Te, Hg or Tl can be too wide as well as too narrow.", "Its values with spin–orbit coupling are our DFT code's without it, plus the changes that VASP finds in r²SCAN, since our DFT code can't add it with our PAW files that hold 4f electrons in the core."], "caution": "Some of these results are doubtful; see the notes after them.", "structure": {"cell": {"a": 7.416, "b": 12.834, "c": 8.429, "beta": 107.03}, "sites": [["Tl", "2a", 0, 0, 0], ["Tl", "4g", 0, 0.3378, 0], ["Ho", "2d", 0, 0.5, 0.5], ["Sc", "4h", 0, 0.1673, 0.5], ["Te", "4i", 0.2245, 0, 0.7052], ["Te", "8j", 0.2414, 0.3283, 0.709]], "relaxed_in": "r²SCAN+rVV10", "before_relaxation": {"source": "a calculated one from the Alexandria database", "space_group": "C2/m", "cell": {"a": 7.486, "b": 12.958, "c": 8.524, "beta": 107.03}, "sites": [["Tl", "2a", 0, 0, 0], ["Tl", "4g", 0, 0.3374, 0], ["Ho", "2d", 0, 0.5, 0.5], ["Sc", "4h", 0, 0.1672, 0.5], ["Te", "4i", 0.2236, 0, 0.7037], ["Te", "8j", 0.2411, 0.328, 0.707]]}}, "values": {"formation_energy_eV_per_atom": -1.125, "energy_above_hull_meV_per_atom": 4, "band_gap_eV": 0.35, "gap_is_direct": false, "least_direct_gap_eV": 0.8, "density_g_per_cm3": 7.07, "volume_Å3_per_atom": 31.96, "magnetic_order_without_4f_moments": "none", "formation_energy_with_spin_orbit_eV_per_atom": -1.089, "dimensions_of_bonding": 3, "is_polar": false, "nearest_neighbours_Å": {"Sc–Te": 2.95, "Ho–Te": 3.04, "Tl–Te": 3.37}, "neighbours": {"Tl1": "6 Te (2 at 3.37 and 4 at 3.43 Å) [TlTe₆ octahedron, angles 77 to 103°]", "Tl2": "6 Te (2 at 3.39, 2 at 3.42 and 2 at 3.44 Å) [TlTe₆ octahedron, angles 76 to 105°]", "Ho": "6 Te (2 at 3.04 and 4 at 3.05 Å) [HoTe₆ octahedron]", "Sc": "6 Te (4 at 2.95 and 2 at 2.96 Å) [ScTe₆ octahedron]", "Te1": "2 Sc at 2.95 Å, 1 Ho at 3.04 Å and 3 Tl (1 at 3.37 and 2 at 3.42 Å)", "Te2": "2 Sc at 2.95 and 2.96 Å, 1 Ho at 3.05 Å and 3 Tl (1 at 3.39, 1 at 3.43 and 1 at 3.44 Å)"}, "lowest_mixture_of_other_formulas": [{"formula": "TlScTe2", "space_group": "R-3m", "share_of_atoms": 0.667, "formation_energy_eV_per_atom": -1.079, "structure_is_from": "the Materials Project"}, {"formula": "TlHoTe2", "space_group": "R-3m", "share_of_atoms": 0.333, "formation_energy_eV_per_atom": -1.228, "structure_is_from": "the Materials Project"}], "energy_above_that_mixture_meV_per_atom": 4}, "notes_on_the_results": {"notes": ["With a gap as narrow as this crystal's, r²SCAN+rVV10 can put the wrong valley lowest, as it does in Ge.", "Through its 6 Te, each Tl shares edges with 6 Tl, 2 Ho and 4 Sc, and corners with 2 Ho and 4 Sc. Through its 6 Te, Ho shares edges with 6 Tl and 6 Sc, and corners with 6 Tl. Through its 6 Te, Sc shares edges with 6 Tl, 3 Ho and 3 Sc, and corners with 6 Tl.", "The formation energy is relative to hcp Tl, hcp Ho (taken without spin, though weak 5d moments would lower that metal by about 20 meV per atom in r²SCAN with 4f frozen), hcp Sc (ferromagnetic in r²SCAN+rVV10, unlike the real metal; the moments lower that metal by about 40 meV per Sc atom) and trigonal Te.", "No moments survive from a start with parallel spins.", "The band gap is indirect, from the zone-boundary point k = (0, 0, 0.5) to the zone-boundary point k = (0, 1, 0.5). The least direct gap lies at the zone-boundary point k = (0, 0, 0.5). The calculation leaves out spin–orbit coupling, which may narrow or close its gap. In our tests on 202 insulators with thallium, it took 0.15 eV off the gap in the median, and up to 1.0. Here k is in the reciprocal axes of the conventional cell.", "In VASP's r²SCAN, the gap with spin–orbit coupling is 0.25 eV, against 0.37 eV without it. Its band edges weren't searched for again with spin–orbit coupling, so its gap with that may be too wide. Its two gaps alone don't show whether spin–orbit coupling has inverted the bands. That doesn't show what the gap in our DFT code's r²SCAN+rVV10 would be with the coupling."], "on_the_method": {"known_error": "On compounds with a large volume per atom in our tests, it missed measured formation enthalpies by 0.06 eV per atom and volumes by 1.7% on average. Its competing phases and elements may have used any of our builds. Put on one zero, their energies agreed within 0.13 meV per atom in nine of ten, but about one magnetic run in fifty ended in another state."}}, "run_times": {"relaxation_and_ground_state": ["The learned potential PET-OMat, first guess at the structure, which DFT may not use (12 atoms): 11 s on 4 vCPUs (AMD EPYC).", "Our DFT code, r²SCAN+rVV10 single point (12 atoms, 3×3×3 k-mesh, spin-polarised): 28 s on 4 vCPUs (Intel Xeon).", "Our DFT code, r²SCAN+rVV10 single point (12 atoms, 128 k-points): 15 s on 16 vCPUs (Intel Xeon).", "Our DFT code, r²SCAN+rVV10 relaxation, 2 runs (12 atoms): 10 s (100 k-points, 2 steps) and 20 s (48 k-points, 6 steps) on 16 vCPUs (Intel Xeon).", "Our DFT code, r²SCAN+rVV10 single point with band energies, 3 runs (12 atoms, 63 k-points): from 9 s (bands at 66 k-points) to 23 s (bands at 136 k-points) on 16 vCPUs, summing to 43 s."]}}